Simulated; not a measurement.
{"formula": "Sc4RhIn", "space_group": "F-43m", "property": "magnetic moments under pressure", "method": {"name": "r²SCAN, from cells of slightly less and more volume with the shape and atoms relaxed, at 0 K", "program": "dft", "known_error": "In our tests of r²SCAN on three strongly magnetic metals, the net moment's fall with pressure was within 12% of the measured one in two of them, but three times too small in YFe₂, and in 29 crystals whose d ln m/d ln V was 1 or more, another meta-GGA found no magnetic order in half, and typically differed by a factor of two in the rest."}, "caution": "The crystal's structure or ground state is in some doubt; see the notes after the results.", "values": {"log_moment_slope_with_log_volume": 1.01, "hydrostatic_bulk_modulus_GPa": 80.7}, "structure": {"cell": {"a": 12.78}, "sites": [["Sc", "16e", 0.1005, 0.1005, 0.1005], ["Sc", "24f", 0.3097, 0, 0], ["Sc", "24g", 0.5589, 0.25, 0.25], ["Rh", "16e", 0.8919, 0.8919, 0.8919], ["In", "16e", 0.3352, 0.3352, 0.3352]], "relaxed_in": "r²SCAN", "starting_structure": "a calculated one from the Alexandria database"}, "ground_state": {"method": "r²SCAN", "program": "dft", "energy_above_hull_meV_per_atom": 21, "magnetic_order": "ferromagnetic", "kind_of_order_is_decided_in_this_method": false}, "notes_on_the_results": {"notes": ["With 2% less and more volume (steps of 0.02 in ln V), and the shape and atoms relaxed, in the same magnetic order, the pressure changes by +1.68 and −1.55 GPa, which is a bulk modulus of 80.7 GPa.", "The integral of the spin density's size, which is 0.10 μB per atom, changes by −2.35% when squeezed and by +1.70% when stretched, so d ln m/d ln V is 1.01. The net moment changes by −0.005 and +0.002 μB per formula unit.", "The remaining notes are on the crystal's structure and ground state.", "The magnetic order is undecided, since a rougher run with opposed spins, which are slight within the atomic spheres, ended near or below parallel spins and wasn't followed up. DFT often gives a metal weak moments that the real one lacks, so this one's may not be real."]}, "run_times": {"this_property": ["r²SCAN relaxation in a fixed cell, 3 runs (24 atoms, 6×6×6 k-mesh, spin-polarised): from 65 s (1 step) to 3.0 min (3 steps) on 16 vCPUs (Intel Xeon), summing to 6.4 min."]}}